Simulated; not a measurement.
{"formula": "TlCuOsO5", "space_group": "C2/c", "property": "band gap", "method": {"name": "HSE06, without phonons or spin–orbit coupling, but for the values that name the coupling", "program": "dft", "known_error": "In our tests HSE06 closed several narrow gaps, of up to 0.3 eV, and an optical one of 0.75 eV. A zero can also be false where the real crystal has a lower symmetry."}, "notes": ["The calculation keeps the crystal's symmetry, so it could miss a gap that needs orbitals or charges to order, or atoms to pair.", "The remaining notes are on the crystal's structure and ground state.", "r²SCAN binds monovalent Cu in oxides too weakly against divalent Cu and the metal, by about 0.1 eV for each Cu atom in our test against measurement. So it makes Cu₂O unstable against CuO and Cu, though the real one is stable.", "r²SCAN puts Cu's and Ag's filled d levels too high, so such a compound's gap is typically 0.8 to 1.5 eV too narrow, and can close."], "values": {"band_gap_eV": 0.0, "band_gap_with_spin_orbit_eV": 0.0}, "structure": {"cell": {"a": 7.047, "b": 9.376, "c": 7.355, "beta": 117.29}, "sites": [["Tl", "4e", 0, 0.3231, 0.25], ["Cu", "4e", 0, 0.69, 0.25], ["Os", "4a", 0, 0, 0], ["O", "4e", 0, 0.0563, 0.25], ["O", "8f", 0.0767, 0.1909, 0.5877], ["O", "8f", 0.2147, 0.4548, 0.8923]], "relaxed_in": "r²SCAN", "starting_structure": "a calculated one from the Alexandria database"}, "ground_state": {"method": "r²SCAN", "program": "dft", "energy_above_hull_meV_per_atom": 52, "band_gap_eV": 0.0, "band_gap_with_spin_orbit_eV": 0.0, "magnetic_order": "none"}, "notes_on_the_results": {"notes": ["The valence and conduction bands overlap, by at least 0.50 eV.", "When HSE06 is made self-consistent with spin–orbit coupling, any gap is still under 0.05 eV."]}, "run_times": {"this_property": ["HSE06 single point with band energies (16 atoms, 84 k-points, bands at 10 k-points): 71 s on 16 vCPUs (Intel Xeon).", "HSE06 single point (16 atoms, 84 k-points): 43 s on 16 vCPUs (Intel Xeon).", "HSE06+SOC single point with band energies (16 atoms, 84 k-points, bands at 4 k-points): 7.6 min on 32 vCPUs (Intel Xeon).", "Together these used 4.6 vCPU-hours."]}}